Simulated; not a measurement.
{"formula": "Rb8Au5Cl", "space_group": "I-4", "property": "plasma frequency and Fermi velocity", "method": {"name": "r²SCAN", "program": "The DFT code and BoltzTraP2 26.3.1", "known_error": "In our tests on 28 metals, its plasma frequencies missed the measured ones by 13% in the median and were mostly too high, most of all in the magnets Fe and FeSn, at 1.7 and 2.6 times the measured."}, "notes": ["BoltzTraP2 interpolated the bands from 1155 irreducible k-points. The sums over the Fermi surface are at 300 K, without spin–orbit coupling. The plasma frequency is Drude's, unscreened. All electrons are taken to have one mean free path λ, which isn't calculated. Correlations that make electrons heavier are left out."], "structure": {"cell": {"a": 10.283, "c": 10.28}, "sites": [["Rb", "8g", 0.0723, 0.1816, 0.2979], ["Rb", "8g", 0.0746, 0.3264, 0.9505], ["Au", "2a", 0, 0, 0], ["Au", "8g", 0.125, 0.2497, 0.6238], ["Cl", "2c", 0, 0.5, 0.25]], "relaxed_in": "r²SCAN", "starting_structure": "a calculated one from the Alexandria database"}, "values": {"plasma_frequency_eV": 1.04, "rms_fermi_velocity_1e5_m_per_s": 1.59, "resistivity_times_mean_free_path_1e-16_ohm_m2": 78.7, "lowest_plasma_frequency_eV": 0.86, "highest_plasma_frequency_eV": 1.12, "resistivity_times_mean_free_path_along_best_axis_1e-16_ohm_m2": 69.8, "resistivity_times_mean_free_path_along_worst_axis_1e-16_ohm_m2": 106}, "ground_state": {"method": "r²SCAN", "program": "dft", "energy_above_hull_meV_per_atom": 41, "magnetic_order": "none"}, "notes_on_the_results": {"notes": ["The plasma frequency is 1.12 eV in the ab plane and 0.86 along c, with a root mean square of 1.04. On their own k-mesh, these sums have 0.64 states per eV and atom at the Fermi level.", "The resistivity times λ is 69.8 × 10⁻¹⁶ Ω m² in the ab plane and 106 along c, with a harmonic mean of 78.7.", "The remaining notes are on the crystal's structure and ground state.", "The ground state's Fermi level lies about 0.2 eV above a gap of about 2.9 eV, with 2 electrons between them for every 14 atoms."]}, "run_times": {"this_property": ["r²SCAN single point with band energies, 9 runs (14 atoms, 96 k-points): from 17 s (bands at 32 k-points) to 3.1 min (bands at 1,155 k-points) on 16 vCPUs, summing to 12 min.", "BoltzTraP2, band interpolation and Boltzmann transport, 5 runs (14 atoms, 4 bands): from 2 s (168 irreducible k-points) to 5 s (1,155 irreducible k-points) on 4 vCPUs (AMD EPYC), summing to 16 s.", "Together these used 3.2 vCPU-hours."]}}